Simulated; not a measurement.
{"formula": "Fe8Co", "space_group": "I4/mmm", "property": "magnetic ground state among collinear orders", "method": {"name": "r²SCAN", "program": "dft", "known_error": "On metals of V to Ni other than oxides and halides in our tests, it told rightly whether a magnet has a net moment or is an antiferromagnet in 82 of 96, made strong magnets' net moments 14% too large on average, and gave moments to 13 of 22 that have no magnetic order. Its competing phases and elements may have used one too. Put on one zero, their energies agreed within 0.13 meV per atom in nine of ten, but about one magnetic run in fifty ended in another state."}, "notes": ["The moments are spins alone, and a site's is that within a sphere whose radius is about 0.4 of its atom's shortest bond.", "A label such as Fe1 counts that element's sites, in the structure's order.", "Moments that are too large can reverse the polarisation's sign, as they do in iron.", "r²SCAN puts the magnetic metals Cr, Fe and Co too low in energy beside many of their compounds, so one that has been made can seem unstable, most of all where that element is among its competing phases.", "In our tests r²SCAN made most magnetic metals' net moments too large, a few by over half. A weak moment can be several times too large, and even a large one may not be real."], "caution": "Some of these results are doubtful; see the notes after them.", "values": {"magnetic_order": "ferromagnetic", "kind_of_order_is_decided_in_this_method": true, "net_moment_μB_per_formula_unit": 23.03, "magnetisation_T": 2.56, "site_moments_μB": {"Fe1": 2.87, "Fe2": 2.75, "Co": 1.91}, "spin_polarisation_at_fermi_level_percent": -66, "list_of_orders": [{"order": "parallel spins", "energy_meV_per_magnetic_atom": 0}, {"order": "spins opposed in 1/4 of the Co–Fe1 pairs at 2.45 Å, 1/4 of the Fe2–Fe2 pairs at 2.46 Å and 1/4 of the Fe1–Fe2 pairs at 2.48 Å", "energy_meV_per_magnetic_atom": 200}, {"order": "spins opposed in none of the Co–Fe1 pairs at 2.45 Å, all of the Fe2–Fe2 pairs at 2.46 Å and none of the Fe1–Fe2 pairs at 2.48 Å", "energy_meV_per_magnetic_atom": 223}]}, "structure": {"cell": {"a": 8.588, "c": 2.843}, "sites": [["Fe", "8h", 0.3355, 0.3355, 0], ["Fe", "8i", 0.3344, 0, 0], ["Co", "2a", 0, 0, 0]], "relaxed_in": "r²SCAN", "starting_structure": "a calculated one from the Alexandria database"}, "ground_state": {"method": "r²SCAN", "program": "dft", "energy_above_hull_meV_per_atom": 2}, "notes_on_the_results": {"notes": ["By their coarse meshes of k-points, the list's energies can be several meV off.", "The polarisation is averaged over about 0.1 eV, and is negative since it favours the minority spin.", "This is the lowest state found from 11 collinear starts. The list's distances and energies, per Fe or Co atom, are from rougher runs with fewer k-points, on the structure relaxed from parallel spins. With the two compared states relaxed and with the full k-points, the best other state of short period lies 215 meV per Fe or Co atom higher. An order that turns over less often, as with two layers up and two down, lies closer to parallel spins, at +185 meV per Fe or Co atom with the full k-points, but isn't counted as the best other state. The list leaves out further states, from +303 up."]}}